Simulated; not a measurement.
{"formula": "Ba6N3Br2Cl", "space_group": "P-3m1", "property": "relaxed structure and formation energy", "method": {"name": "r²SCAN+rVV10", "program": "dft"}, "notes": ["A learned potential took the relaxation's first steps, and DFT finished it. No distortion of lower symmetry was looked for, except any that an order of spins or orbitals brings, so the crystal may be unstable against one.", "A label such as Ba1 counts that element's sites, in the structure's order.", "The formation energy is relative to bcc Ba, N₂ molecules, solid Br₂ and Cl₂ molecules.", "The relaxed crystal is itself among the listed phases, one from the Materials Project.", "The gap in r²SCAN+rVV10 is typically 20 to 30% too narrow, by our tests."], "values": {"formation_energy_eV_per_atom": -1.551, "energy_above_hull_meV_per_atom": 5, "cohesive_energy_eV_per_atom": 4.22, "band_gap_eV": 1.2, "gap_is_direct": true, "least_direct_gap_eV": 1.2, "density_g_per_cm3": 5.19, "volume_Å3_per_atom": 28.27, "magnetic_order": "none", "dimensions_of_bonding": 3, "is_polar": false, "nearest_neighbours_Å": {"Ba–N": 2.78, "Ba–Cl": 3.31, "Ba–Br": 3.43}, "neighbours": {"Ba1 and Ba2": "3 N at 2.78 Å and 3 Br at 3.43 Å [BaN₃Br₃ octahedron, angles 73 to 95°]", "Ba3": "3 N at 2.78 Å and 3 Cl at 3.31 Å [BaN₃Cl₃ octahedron, angles 77 to 95°]", "N1 and N2": "6 Ba at 2.78 Å", "Br": "6 Ba at 3.43 Å", "Cl": "6 Ba at 3.31 Å"}, "shortest_distances_of_other_pairs_Å": {"Ba–Ba": 3.77}, "lowest_mixture_of_other_formulas": [{"formula": "Ba2NBr", "space_group": "P-3m1", "share_of_atoms": 0.667, "formation_energy_eV_per_atom": -1.501, "structure_is_from": "our own calculations"}, {"formula": "Ba2NCl", "space_group": "R-3m", "share_of_atoms": 0.333, "formation_energy_eV_per_atom": -1.664, "structure_is_from": "the Materials Project"}], "energy_above_that_mixture_meV_per_atom": 5}, "structure": {"cell": {"a": 4.098, "c": 23.329}, "sites": [["Ba", "2c", 0, 0, 0.2753], ["Ba", "2d", "1/3", "2/3", 0.0628], ["Ba", "2d", "1/3", "2/3", 0.599], ["N", "1a", 0, 0, 0], ["N", "2d", "1/3", "2/3", 0.3382], ["Br", "2d", "1/3", "2/3", 0.831], ["Cl", "1b", 0, 0, 0.5]], "relaxed_in": "r²SCAN+rVV10", "before_relaxation": {"source": "a calculated one from the Materials Project", "space_group": "P-3m1", "cell": {"a": 4.169, "c": 23.6}, "sites": [["Ba", "2c", 0, 0, 0.2718], ["Ba", "2d", "1/3", "2/3", 0.0621], ["Ba", "2d", "1/3", "2/3", 0.6024], ["N", "1a", 0, 0, 0], ["N", "2d", "1/3", "2/3", 0.3343], ["Br", "2d", "1/3", "2/3", 0.8333], ["Cl", "1b", 0, 0, 0.5]]}}, "notes_on_the_results": {"notes": ["The hull is built from a list of measured and predicted phases of these elements, in the same method. Most of those were relaxed by a learned potential and then loosely by DFT, which in a few left the potential's cell as it was. Where a further search of such a phase's structure and magnetic order ended lower and lowers the hull, that result counts.", "Through their 3 N and 3 Br, Ba1 and Ba2 each share edges with 12 Ba, and corners with 6 Ba (Ba–N/Br–Ba 180°). Through its 3 N and 3 Cl, Ba3 shares edges with 12 Ba, and corners with 6 Ba (Ba–N/Cl–Ba 180°).", "Another structure of this formula, one from the Materials Project in space group C2/m, lies 3 meV per atom above the crystal, which counts as a tie, and has nearly the same volume.", "No moments survive from a start with parallel spins.", "The band gap is direct, at M."], "on_the_method": {"known_error": "On compounds with a large volume per atom in our tests, it missed measured formation enthalpies by 0.06 eV per atom and volumes by 1.7% on average. Its competing phases and elements may have used any of our builds. Put on one zero, their energies agreed within 0.13 meV per atom in nine of ten, but about one magnetic run in fifty ended in another state."}}, "run_times": {"relaxation_and_ground_state": ["r²SCAN+rVV10 single point, 2 runs (12 atoms): 13 s (144 k-points) and 14 s (36 k-points, spin-polarised) on 4 vCPUs (Intel Xeon).", "r²SCAN+rVV10 relaxation (12 atoms, 36 k-points, 5 steps): 17 s on 4 vCPUs (Intel Xeon).", "r²SCAN+rVV10 single point with band energies, 2 runs (12 atoms, 36 k-points): 9 s (bands at 7 k-points) and 12 s (bands at 32 k-points) on 4 vCPUs (AMD EPYC).", "Together these used 4.3 vCPU-minutes."]}}